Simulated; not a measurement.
{"formula": "HfSiO4", "space_group": "I4_1/amd", "property": "point defect", "of": {"defect": "Ti on Si's site"}, "method": {"name": "HSE06 supercell at one k-point, with the atoms relaxed from where r²SCAN left them after a search in PBEsol, and corrected for its size", "program": "VASP 6.6.1, with our DFT code for the band gap and the permittivities, and pydefect 0.10.1 for the correction", "known_error": "Twelve levels of V to Ni in five semiconductors, none an oxide or halide, lay 0.2 eV too near the valence band on average and up to 0.75; those tests had no relaxation in the hybrid. This method failed a later check on 3d metals on a host atom's site, though it would have passed without the cases in Ge. It missed 10 of 29 measured levels, and we allowed at most a fifth. With each missed one put at a band edge, it was off by 22% of the gap on average, and a guess of mid-gap by 22%. That leaves out 16 more, which it hadn't settled or hadn't been run for. Of the 14 in hosts other than Ge it missed 1, and was off by 9%, against that guess's 22%."}, "notes": ["Each charge's spin was chosen at a k-point that splits degenerate levels, and in PBEsol unless another came close there, so a higher one may be the true one. An electron that might trap itself beside it wasn't sought. This Ti has no valence electron left to give once the defect's charge is 0, so at +2 the further holes are on the host's atoms. Only the nearest neighbours are listed, so longer bonds may be left out.", "The remaining notes are on the crystal's structure and ground state.", "The gap in r²SCAN is typically 20 to 30% too narrow, by our tests."], "caution": "Some of these results are doubtful; see the notes after them.", "values": {"host_band_gap_eV": 7.23, "stable_charges": [2, 0, -1, -2], "transition_levels": [{"charges": "+2/0", "above_valence_band_eV": 0.08, "below_conduction_band_eV": 7.16}, {"charges": "0/-1", "above_valence_band_eV": 5.45, "below_conduction_band_eV": 1.78}, {"charges": "-1/-2", "above_valence_band_eV": 6.95, "below_conduction_band_eV": 0.29}], "capture_of_a_carrier": {"charge_before": -1, "captures": "hole", "zero_phonon_line_eV": 5.45, "relaxation_energy_eV": 1.19, "mean_phonon_energy_meV": 92, "huang_rhys_factor": 12.8, "classical_barrier_to_nonradiative_capture_eV": 3.83, "emission_peak_if_radiative_eV": 4.26, "emission_width_at_300_K_eV": 0.8}}, "structure": {"origin_choice": 2, "cell": {"a": 6.582, "c": 5.971}, "sites": [["Hf", "4a", 0, 0.75, 0.125], ["Si", "4b", 0, 0.25, 0.375], ["O", "16h", 0, 0.0654, 0.1949]], "relaxed_in": "r²SCAN", "starting_structure": "a measured one from the Crystallography Open Database"}, "ground_state": {"method": "r²SCAN", "program": "our DFT code", "energy_above_hull_meV_per_atom": 0, "magnetic_order": "none"}, "notes_on_the_results": {"notes": ["Charges from +2 to −2 were calculated, in a supercell of 96 atoms whose images lie 11.1 Å apart. There, at one mean-value k-point, away from Γ, VASP relaxed 20 defect structures with PBEsol, and then, with r²SCAN, the best at each charge that the defect held. A relaxation stops, often at its first step in the second functional, once it is predicted to gain under 4 meV more in the first or 8 meV in the second, and that gain is counted. One that runs out of steps may have up to 50 meV left. The size correction (after Kumagai and Oba) uses a static permittivity of 11.6.", "VASP then relaxed the perfect cell and five of the defect's structures in HSE06, on the same lattice. The perfect cell's atoms moved by up to 0.01 Å, which gained 0.01 eV, and the defect's structures were given the same moves beforehand. The valence-band top is the perfect cell's highest level, moved by r²SCAN's step from its k-point to the true top. The gap of 7.23 eV is HSE06's by our DFT code on r²SCAN's structure, less the 0.01 eV by which relaxing narrowed it at the cell's k-point. These values leave out spin–orbit coupling, which hardly changes the ground state's gap.", "With r²SCAN, VASP also ran the states that are stable or nearly so in a larger supercell, of 252 atoms whose images lie 14.5 Å apart, but not every run there finished and came to rest. So they all keep the first cell's energies.", "As the Fermi level rises through the gap, the defect's charge goes from +2 to 0, then −1, then −2. (+2/0) lies 0.08 eV above the valence-band top and 7.16 eV below the conduction-band bottom. It takes more than one electron at once (negative U), and there the charge +1 lies 0.20 eV higher. (0/−1) lies 5.45 eV above the valence-band top and 1.78 eV below the conduction-band bottom. (−1/−2) lies 6.95 eV above the valence-band top and 0.29 eV below the conduction-band bottom.", "Counting from the valence-band top, the study from r²SCAN's energies, in HSE06's gap of 7.24 eV on r²SCAN's structure, has (+1/0) at 0.17 eV; (0/−1) at 5.71 eV; (−1/−2) at 6.82 eV. That study's energy at a charge of +1 isn't plain r²SCAN's, whose self-interaction tends to spread a carrier. The trapped hole's energy is taken from its orbital, as calculated in the same structure without that carrier. Not all of that study's levels are settled.", "At a charge of 0, it has 4 O at 1.77 Å, where Si had 4 O at 1.62 Å. At a charge of −1, with one unpaired electron and 93% of the atoms' spin on one Ti, it has 4 O at 1.85 Å, where Si had 4 O at 1.62 Å. At a charge of −2, with two unpaired electrons and 87% of the atoms' spin on one Ti, it has 4 O at 1.92 Å, where Si had 4 O at 1.62 Å. At a charge of +2, it has 4 O at 1.76 to 1.94 Å, where Si had 4 O at 1.62 Å, and lies 1.0 Å off the site, and one O atom has moved 1.4 Å off its site, and two O have formed a bond of 1.44 Å.", "The defect's own relaxation in HSE06 gained 0.03 eV at +2, 0.02 eV at +1, 0.02 eV at 0, 0.01 eV at −1 and 0.05 eV at −2.", "At a charge of −1 the defect can capture a hole from the valence-band top, which frees 5.45 eV. The atoms then move, by 1.8 amu^½ Å in mass-weighted distance, and give 1.19 eV to phonons, so the emission peaks at 4.26 eV. Of that relaxation, 0.36 eV is the correction for the cell's size, mostly for the ions' polarisation beyond it. The motion and its forces are only those within the cell. By the forces that set off that motion, the phonons' mean energy is 92 meV, and so the Huang–Rhys factor is 13. That makes the band 0.78 eV wide at half its height in the cold, and 0.80 eV at 300 K. The two states' parabolas cross 3.8 eV up, which is the classical barrier to capture without light. Any error in HSE06's gap passes into these energies. Stiff modes rule the phonons' mean energy, so the Huang–Rhys factor is a lower bound. This isn't the light of a transition within Ti's own d or f shells, which wasn't calculated. In our one test, HSE06 put the emission of C in GaN 0.6 eV too low.", "Where Ti has a partly filled d or f shell, its levels are less sure, since its starting structures and spins come from semilocal functionals, and a hybrid too can misplace such a shell. That near the valence-band top, and at so high a charge, (+2/0) may not lie in the gap at all, given the error of the correction for the cell's size. That near the conduction-band bottom, and at so high a charge, (−1/−2) may not lie in the gap at all, given the error of the correction for the cell's size.", "In the study in r²SCAN, the last hole at a charge of +2 is bound hardly more deeply, if at all, than one that traps itself in the perfect crystal, which gains 0.36 eV with its self-interaction avoided. So it may belong or pass to the host, and that charge may not be stable. In the study in r²SCAN, the last electron at a charge of −2 is bound hardly more deeply, if at all, than one that traps itself in the perfect crystal, which gains 0.55 eV with its self-interaction avoided. So it may belong or pass to the host, and that charge may not be stable. HSE06 often makes so wide a gap too narrow, by a few tenths of an eV or, in the widest, by over 2 eV, so levels may lie further from one edge or both than is given, and one just inside the true gap may be missed.", "The functionals r²SCAN, HSE06 and DD-RSH-CAM agree that this defect can turn negative (an acceptor level), but not on whether it can also turn positive (a donor level): in r²SCAN it is stable at a charge of 0, −1 and −2; in HSE06 and DD-RSH-CAM at +2, 0, −1 and −2. A level counts here however deep it is, and needn't dope the crystal. In r²SCAN a state at a disputed charge isn't counted, so that difference may not be real. Further charges may be stable in r²SCAN and DD-RSH-CAM. Of the levels that can be compared, (0/−1) differs most: r²SCAN, HSE06 and DD-RSH-CAM put it 79%, 75% and 68% of the way up their gaps, and differ by 11% of the gap. These results aren't independent: each hybrid starts from r²SCAN's structures and spins and tries no other charge, and r²SCAN takes HSE06's band edges."]}, "run_times": {"this_property": ["Our DFT code, r²SCAN single point (12 atoms, 4×4×4 k-mesh): 4 s on 4 vCPUs (AMD EPYC 9R45).", "Our DFT code, HSE06 single point with band energies (12 atoms, 45 k-points, bands at 6 k-points): 41 s on 16 vCPUs (AMD EPYC).", "Our DFT code, r²SCAN single point with band energies (12 atoms, 192 k-points, bands at 4 k-points): 10 s on 4 vCPUs (AMD EPYC).", "Our DFT code, r²SCAN DFPT Γ-point phonons, permittivity and Born charges with their ground state (12 atoms, 4×4×4 k-mesh, further k-points of its own for the field's response): 31 s on 4 vCPUs (AMD EPYC 9R45).", "pydefect, finite-size charge corrections, 30 runs: 2 to 4 s each on 4 vCPUs, summing to 68 s.", "Its runs, timed or not, include those on the perfect crystal, and the semilocal search for the defect's structures."]}}